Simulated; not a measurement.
{"formula": "Fe2PdP", "space_group": "Cmcm", "property": "orbital make-up of the electronic states", "method": {"name": "r²SCAN, with Löwdin's projections of the states", "program": "our DFT code", "known_error": "In our tests on 61 crystals, our DFT code and VASP agreed within 0.05 eV on a centre and 1 point on a share nine times in ten, but another choice of orbitals often changes a share by 10 to 60% of itself, and typically moves a centre by 0.1 eV, or by 0.3 for an early metal's d and 0.7 for a metal's p."}, "notes": ["Our DFT code projects the states on free atoms' orbitals, made orthogonal by Löwdin's method, and our own script averages over energy, so counts and shares are approximate.", "A shell's centre is the mean energy of the middle 80% of its filled states, over all its element's atoms, and its marks are the means around their 10% and 90% points. Its count includes its share of the bonds, so a formally empty shell has one too.", "Energies are from the Fermi level, and states are counted down to −12 eV, or −17 for P 3p. A shell may have gaps between its marks, so its centre is a mean and needn't be a level. Weight in a distant band can pull a mark far out, and the centre too.", "Densities of states are of both spins, and are converged to about 5%, except beside narrow peaks and in dips. Those at the Fermi level are averaged over about 0.1 eV, so beside a steep edge they take in its tail.", "The rest of the states lies in shells that aren't named, such as most elements' outer s, or in no orbital, as between the atoms. Most metals' empty p shells aren't projected on, so their neighbours' counts and shares take in part of that weight.", "The remaining notes are on the crystal's structure and ground state.", "r²SCAN puts the magnetic metals Cr, Fe and Co too low in energy beside many of their compounds, so one that has been made can seem unstable, most of all where that element is among its competing phases.", "r²SCAN can give a metal moments that are too large, or that the real one lacks, and can choose the wrong order."], "caution": "The crystal's structure or ground state is in some doubt; see the notes after the results.", "values": {"filled_shells": {"Fe 3d": {"electrons_per_atom": 6.7, "centre_eV": -2.68, "lower_mark_eV": -5.0, "upper_mark_eV": -0.7}, "Pd 4d": {"electrons_per_atom": 9.2, "centre_eV": -3.42, "lower_mark_eV": -5.6, "upper_mark_eV": -1.5}, "P 3p": {"electrons_per_atom": 3.9, "centre_eV": -5.41, "lower_mark_eV": -7.4, "upper_mark_eV": -1.5}}, "states_at_the_fermi_level_per_eV_per_atom": 0.34, "mean_states_per_eV_per_atom_in_ranges_from_the_fermi_level": {"−1.5 to 0 eV": 0.84, "−0.3 to 0 eV": 0.75, "0 to 0.3 eV": 0.43, "0 to 1.5 eV": 0.6}, "shares_at_the_fermi_level_percent": {"Fe 3d": 66, "Pd 4d": 11, "P 3p": 7, "the rest": 15}, "states_at_the_fermi_level_per_eV_per_atom_of_its_element": {"Fe 3d": 0.45, "Pd 4d": 0.15, "P 3p": 0.1}}, "structure": {"cell": {"a": 3.639, "b": 8.548, "c": 6.534}, "sites": [["Fe", "8f", 0, 0.1393, 0.06], ["Pd", "4c", 0, 0.4409, 0.25], ["P", "4c", 0, 0.7274, 0.25]], "relaxed_in": "r²SCAN", "starting_structure": "a guess, made by putting other elements into another crystal's structure, and relaxing or resizing it with learned potentials"}, "ground_state": {"method": "r²SCAN", "program": "our DFT code", "energy_above_hull_meV_per_atom": 91, "magnetic_order": "antiferromagnetic"}, "notes_on_the_results": {"notes": ["Within 1.5 eV of the Fermi level the density of states, per eV and atom and averaged over about 0.1 eV, is highest (1.16) at −1.25 eV. Within 1.5 eV of the Fermi level it is lowest (0.30) at +0.05 eV.", "The remaining notes are on the crystal's structure and ground state.", "In its magnetic order, a distortion strains the crystal by up to 0.8% and shifts atoms by up to 0.05 Å, which is averaged out in the structure that is given."]}, "run_times": {"this_property": ["Our DFT code, r²SCAN single point with density of states (16 atoms, 288 k-points, 1,500-point k-mesh for the density of states, spin-polarised): 1.8 min on 16 vCPUs (AMD EPYC)."]}}